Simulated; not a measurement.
{"formula": "SrCuO2", "space_group": "Cmcm", "property": "band gap and magnetic moments under pressure", "method": {"name": "r²SCAN, from cells of slightly less and more volume with the shape and atoms relaxed, at 0 K", "program": "dft", "known_error": "In our tests of r²SCAN on nine mostly stiff crystals without moments, the gap's dE/d ln V was on average 1.0 eV from the measured one and its dE/dP 7 meV per GPa, though a soft crystal's error per GPa can be many times that, and those tests say nothing of a magnet's slopes."}, "notes": ["The remaining notes are on the crystal's structure and ground state.", "r²SCAN can choose the wrong magnetic order, or give one to a crystal that really has none."], "caution": "Some of these results are doubtful; see the notes after them.", "structure": {"cell": {"a": 3.591, "b": 16.222, "c": 3.913}, "sites": [["Sr", "4c", 0, 0.168, 0.25], ["Cu", "4c", 0, 0.4384, 0.25], ["O", "4c", 0, 0.321, 0.25], ["O", "4c", 0, 0.5553, 0.25]], "relaxed_in": "r²SCAN", "starting_structure": "a calculated one from the Materials Project"}, "values": {"gap_slope_with_pressure_meV_per_GPa": 1.5, "gap_slope_with_log_volume_eV": -0.14, "least_direct_gap_slope_with_log_volume_eV": -0.24, "log_moment_slope_with_log_volume": -0.02, "hydrostatic_bulk_modulus_GPa": 91.5}, "ground_state": {"method": "r²SCAN", "program": "dft", "energy_above_hull_meV_per_atom": 0, "band_gap_eV": 1.12, "magnetic_order": "antiferromagnetic"}, "notes_on_the_results": {"notes": ["With 2% less and more volume (steps of 0.02 in ln V), and the shape and atoms relaxed, in the same magnetic order, the pressure changes by +1.91 and −1.75 GPa, which is a bulk modulus of 91.5 GPa. Each 1% of volume changes a by 0.64%, b by 0.11% and c by 0.24%.", "The r²SCAN gap changes by +3 meV when squeezed and by −3 meV when stretched, so dE/d ln V is −0.14 eV and dE/dP is 1.5 meV per GPa.", "The least direct gap changes by +5 meV when squeezed and by −5 meV when stretched, so its dE/d ln V is −0.24 eV and its dE/dP is 2.6 meV per GPa.", "The integral of the spin density's size, which is 0.18 μB per atom, changes by +0.03% when squeezed and by −0.05% when stretched, so d ln m/d ln V is −0.02.", "A slope of under 1 eV in the volume is within the method's error, so even its sign is unsure.", "The remaining notes are on the crystal's structure and ground state.", "Without a U, the gap in r²SCAN of a compound with moments on an open d shell can be several times too narrow."]}, "run_times": {"this_property": ["r²SCAN relaxation in a fixed cell, 9 runs (16 atoms, 196 k-points, spin-polarised): from 27 s (1 step) to 3.2 min (6 steps) on 16 vCPUs, summing to 16 min.", "r²SCAN single point with band energies, 3 runs (16 atoms, 196 k-points, bands at 97 k-points, spin-polarised): 24 to 52 s each on 16 vCPUs (AMD EPYC), summing to 2.1 min.", "Together these used 4.9 vCPU-hours."]}}